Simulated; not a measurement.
{"formula": "Sc4In2O", "space_group": "I4/mmm", "property": "surface energy and work function", "of": {"face": "(1 0 3)", "termination": "half a plane of ScO, with In at 0.25 Å beneath it as cut"}, "method": {"name": "r²SCAN on a slab", "program": "dft", "known_error": "In our r²SCAN tests, work functions were 0.2 eV too low on average and up to 0.7 (37 faces of 16 crystals), and five elements' mean surface energies within 21% of measurement; compounds' are untested."}, "notes": ["The surface stress is rough: in our test on one face of a metal, it went from 0.8 to 1.9 N/m with the mesh and the thickness.", "The cut leaves half of one plane on each side, and a face that ends in a whole plane can have very different values.", "The slab is bare and stoichiometric. A learned potential (PET-OMat) chose its cut and starting positions, from which r²SCAN relaxed it, with its middle held. A reconstruction may have been missed, and no other thickness was tried."], "caution": "The crystal's structure or ground state is in some doubt; see the notes after the results.", "values": {"surface_energy_J_per_m2": 1.4, "work_function_eV": 3.51, "tensile_surface_stress_averaged_over_directions_N_per_m": 0.3, "outer_atoms_move_out_from_slab_middle_A": {"Sc": -0.01, "O": -0.26}}, "structure": {"cell": {"a": 4.329, "c": 15.281}, "sites": [["Sc", "4c", 0, 0.5, 0], ["Sc", "4e", 0, 0, 0.1609], ["In", "4e", 0, 0, 0.3588], ["O", "2a", 0, 0, 0]], "relaxed_in": "r²SCAN", "starting_structure": "a calculated one from the Alexandria database", "slab": {"atoms": 56, "thickness_A": 13.2, "surface_cell": {"a": 4.33, "b": 20.05, "gamma": 90.0}}}, "ground_state": {"method": "r²SCAN", "program": "dft", "energy_above_hull_meV_per_atom": 54, "magnetic_order": "none"}, "notes_on_the_results": {"notes": ["The cut breaks 18.4 Sc–In (3.02 to 3.08 Å), 13.8 Sc–Sc (3.06 to 3.28 Å) and 4.6 Sc–O (2.16 to 2.46 Å) bonds per nm², for the two new faces together.", "Another cut of this face gives 1.42 J/m², as the mean of its two sides.", "The remaining notes are on the crystal's structure and ground state.", "The ground state's bands, in r²SCAN, touch or overlap only slightly, and that functional can close a real gap."]}, "run_times": {"this_property": ["The learned potential PET-OMat, first guess at the structure, which DFT may not use (7 atoms): 9 s on 4 vCPUs (AMD EPYC).", "The learned potential PET-OMat, screening and relaxations of candidate slabs, 3 runs (at most 112 atoms): from 57 s (1 face) to 4.3 min (13 faces) on 16 vCPUs (AMD EPYC), summing to 6.3 min.", "r²SCAN relaxation in a fixed cell (14 atoms, 81 k-points, cell with vacuum, 5 steps): 38 s on 4 vCPUs (Intel Xeon Platinum 8488C).", "r²SCAN single point, 2 runs: 33 s (7 atoms, 1,521 k-points) and 46 s (14 atoms, 169 k-points, cell with vacuum) on 4 vCPUs (Intel Xeon).", "r²SCAN relaxation in a fixed cell, 4 runs (cell with vacuum): from 2.1 min (28 atoms, 45 k-points, 5 steps) to 3.0 min (56 atoms, 27 k-points, 6 steps) on 16 vCPUs (Intel Xeon), summing to 10 min.", "r²SCAN single point, 6 runs: from 40 s (14 atoms, 832 k-points) to 2.9 min (56 atoms, 52 k-points, cell with vacuum) on 16 vCPUs, summing to 10 min.", "r²SCAN single point, 2 runs (7 atoms): 2.9 min (1,456 k-points) and 3.1 min (1,560 k-points) on 4 vCPUs (Intel Xeon).", "Together these used 7.7 vCPU-hours.", "These runs were for 5 cuts of its faces together."]}}